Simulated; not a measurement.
{"formula": "Sr3IrO6", "space_group": "P1", "property": "electric field gradients and quadrupole couplings", "method": {"name": "r²SCAN", "program": "dft", "known_error": "These runs use the DFT code's usual PAW data, as the ground state did."}, "notes": ["The gradients are for atoms at rest. Vzz is the tensor's principal value of largest size. A coupling is the size of eQVzz/h, for the isotope's tabulated quadrupole moment Q (Stone, IAEA, INDC(NDS)-0833, 2021). A site's number counts its element's sites in the structure's order.", "Spin–orbit coupling is left out, which can move the gradients at and beside Ir. In our tests it moved some heavy elements' by next to nothing, and Bi's in Bi₂Se₃ by over half.", "The gradients are those of the magnetic state, whose order, uneven filling of the orbitals or slight distortion can give a site a gradient or an asymmetry that the structure's symmetry forbids. Where it makes a site's atoms differ, the largest is given. An NQR line leaves out the hyperfine field of that order, which would split it.", "The gradient at Ir depends on how its open d shell is filled, which spin–orbit coupling, left out here, can change. In our tests on four salts of Fe with nearly degenerate d orbitals, the splittings were mostly 1.6 to 3 times too large.", "The remaining notes are on the crystal's structure and ground state.", "With spin–orbit coupling a gap in r²SCAN is usually too narrow, so it needn't be nearer the real one than the gap without.", "The magnetic orders were compared without spin–orbit coupling, which is strong on Ir, and can change which is lowest.", "r²SCAN can choose the wrong magnetic order, or give one to a crystal that really has none."], "caution": "Some of these results are doubtful; see the notes after them.", "structure": {"cell": {"a": 10.078, "b": 10.119, "c": 10.12, "alpha": 80.69, "beta": 71.33, "gamma": 60.66}, "sites": [["Sr", "1a", 0, 0, 0], ["Sr", "1a", 0.0034, 0.911, 0.3414], ["Sr", "1a", 0.0477, 0.3096, 0.0337], ["Sr", "1a", 0.1101, 0.6331, 0.8205], ["Sr", "1a", 0.1849, 0.9523, 0.6004], ["Sr", "1a", 0.3081, 0.2369, 0.3288], ["Sr", "1a", 0.3253, 0.574, 0.4484], ["Sr", "1a", 0.3328, 0.653, 0.0712], ["Sr", "1a", 0.4062, 0.968, 0.8441], ["Sr", "1a", 0.4421, 0.3072, 0.9481], ["Sr", "1a", 0.5463, 0.2241, 0.5733], ["Sr", "1a", 0.5924, 0.8779, 0.4676], ["Sr", "1a", 0.6305, 0.6246, 0.259], ["Sr", "1a", 0.7015, 0.9214, 0.0402], ["Sr", "1a", 0.7244, 0.5967, 0.9003], ["Sr", "1a", 0.8156, 0.2536, 0.7742], ["Sr", "1a", 0.8948, 0.2926, 0.4053], ["Sr", "1a", 0.9274, 0.594, 0.5539], ["Ir", "1a", 0.1738, 0.2685, 0.6873], ["Ir", "1a", 0.3433, 0.9436, 0.1862], ["Ir", "1a", 0.5016, 0.6077, 0.6971], ["Ir", "1a", 0.6627, 0.275, 0.2046], ["Ir", "1a", 0.8504, 0.9305, 0.6827], ["Ir", "1a", 1.0018, 0.6025, 0.1949], ["O", "1a", 0.0536, 0.2716, 0.5719], ["O", "1a", 0.0644, 0.7758, 0.5808], ["O", "1a", 0.0631, 0.3918, 0.2417], ["O", "1a", 0.0913, 0.1484, 0.8241], ["O", "1a", 0.1087, 0.6181, 0.3145], ["O", "1a", 0.1754, 0.0616, 0.3373], ["O", "1a", 0.1885, 0.532, 0.0344], ["O", "1a", 0.2111, 0.9555, 0.0806], ["O", "1a", 0.2527, 0.3811, 0.5449], ["O", "1a", 0.2903, 0.2607, 0.809], ["O", "1a", 0.3001, 0.7639, 0.8106], ["O", "1a", 0.3269, 0.7664, 0.2777], ["O", "1a", 0.3559, 0.0809, 0.6008], ["O", "1a", 0.368, 0.1119, 0.081], ["O", "1a", 0.4028, 0.4869, 0.6912], ["O", "1a", 0.4473, 0.3986, 0.1967], ["O", "1a", 0.4503, 0.7127, 0.5272], ["O", "1a", 0.5, 0.9187, 0.2692], ["O", "1a", 0.5226, 0.8022, 0.0416], ["O", "1a", 0.5515, 0.4973, 0.8702], ["O", "1a", 0.6034, 0.7286, 0.7017], ["O", "1a", 0.6026, 0.1357, 0.3267], ["O", "1a", 0.617, 0.3868, 0.3699], ["O", "1a", 0.645, 0.0848, 0.7852], ["O", "1a", 0.7072, 0.4566, 0.6039], ["O", "1a", 0.7083, 0.1699, 0.0355], ["O", "1a", 0.7333, 0.4143, 0.0898], ["O", "1a", 0.7747, 0.9071, 0.5434], ["O", "1a", 0.8214, 0.7774, 0.8004], ["O", "1a", 0.8163, 0.6485, 0.3521], ["O", "1a", 0.8831, 0.6075, 0.0725], ["O", "1a", 0.8833, 0.1587, 0.2132], ["O", "1a", 0.8837, 0.091, 0.5673], ["O", "1a", 0.9467, 0.8123, 0.1445], ["O", "1a", 0.9505, 0.9481, 0.8066], ["O", "1a", 0.9991, 0.4497, 0.78]], "relaxed_in": "r²SCAN", "starting_structure": "a guess, made by putting other elements into another crystal's structure, and relaxing or resizing it with learned potentials"}, "values": {"sites": {"Sr1": {"Vzz_1e21_V_per_m2": 9.04, "asymmetry": 0.63, "isotope": "87Sr", "quadrupole_coupling_size_MHz": 66.7, "highest_NQR_line_MHz": 10.8}, "Sr2": {"Vzz_1e21_V_per_m2": -4.31, "asymmetry": 0.3, "isotope": "87Sr", "quadrupole_coupling_size_MHz": 31.8, "highest_NQR_line_MHz": 5.26}, "Sr3": {"Vzz_1e21_V_per_m2": -6.08, "asymmetry": 0.74, "isotope": "87Sr", "quadrupole_coupling_size_MHz": 44.9, "highest_NQR_line_MHz": 7.13}, "Sr4": {"Vzz_1e21_V_per_m2": -7.31, "asymmetry": 1.0, "isotope": "87Sr", "quadrupole_coupling_size_MHz": 53.9, "highest_NQR_line_MHz": 8.22}, "Sr5": {"Vzz_1e21_V_per_m2": 3.04, "asymmetry": 0.31, "isotope": "87Sr", "quadrupole_coupling_size_MHz": 22.4, "highest_NQR_line_MHz": 3.7}, "Sr6": {"Vzz_1e21_V_per_m2": -5.9, "asymmetry": 0.32, "isotope": "87Sr", "quadrupole_coupling_size_MHz": 43.5, "highest_NQR_line_MHz": 7.2}, "Sr7": {"Vzz_1e21_V_per_m2": -6.43, "asymmetry": 0.67, "isotope": "87Sr", "quadrupole_coupling_size_MHz": 47.4, "highest_NQR_line_MHz": 7.61}, "Sr8": {"Vzz_1e21_V_per_m2": 7.8, "asymmetry": 0.96, "isotope": "87Sr", "quadrupole_coupling_size_MHz": 57.5, "highest_NQR_line_MHz": 8.82}, "Sr9": {"Vzz_1e21_V_per_m2": 7.39, "asymmetry": 0.27, "isotope": "87Sr", "quadrupole_coupling_size_MHz": 54.5, "highest_NQR_line_MHz": 9.03}, "Sr10": {"Vzz_1e21_V_per_m2": 5.5, "asymmetry": 0.87, "isotope": "87Sr", "quadrupole_coupling_size_MHz": 40.6, "highest_NQR_line_MHz": 6.33}, "Sr11": {"Vzz_1e21_V_per_m2": 5.32, "asymmetry": 0.98, "isotope": "87Sr", "quadrupole_coupling_size_MHz": 39.2, "highest_NQR_line_MHz": 6.0}, "Sr12": {"Vzz_1e21_V_per_m2": 6.34, "asymmetry": 0.86, "isotope": "87Sr", "quadrupole_coupling_size_MHz": 46.7, "highest_NQR_line_MHz": 7.3}, "Sr13": {"Vzz_1e21_V_per_m2": 3.19, "asymmetry": 0.97, "isotope": "87Sr", "quadrupole_coupling_size_MHz": 23.5, "highest_NQR_line_MHz": 3.6}, "Sr14": {"Vzz_1e21_V_per_m2": -4.21, "asymmetry": 0.66, "isotope": "87Sr", "quadrupole_coupling_size_MHz": 31.0, "highest_NQR_line_MHz": 4.98}, "Sr15": {"Vzz_1e21_V_per_m2": 6.72, "asymmetry": 0.55, "isotope": "87Sr", "quadrupole_coupling_size_MHz": 49.5, "highest_NQR_line_MHz": 8.05}, "Sr16": {"Vzz_1e21_V_per_m2": 8.28, "asymmetry": 0.39, "isotope": "87Sr", "quadrupole_coupling_size_MHz": 61.1, "highest_NQR_line_MHz": 10.1}, "Sr17": {"Vzz_1e21_V_per_m2": -5.33, "asymmetry": 0.59, "isotope": "87Sr", "quadrupole_coupling_size_MHz": 39.3, "highest_NQR_line_MHz": 6.37}, "Sr18": {"Vzz_1e21_V_per_m2": -5.89, "asymmetry": 0.46, "isotope": "87Sr", "quadrupole_coupling_size_MHz": 43.4, "highest_NQR_line_MHz": 7.11}, "Ir1": {"Vzz_1e21_V_per_m2": -5.79, "asymmetry": 0.69, "Vzz_axis": "at 68° to its shortest bond (to O)", "isotope": "191Ir", "quadrupole_coupling_size_MHz": 114, "highest_NQR_line_MHz": 61.5}, "Ir2": {"Vzz_1e21_V_per_m2": -6.71, "asymmetry": 0.64, "Vzz_axis": "towards a neighbouring O", "isotope": "191Ir", "quadrupole_coupling_size_MHz": 132, "highest_NQR_line_MHz": 70.5}, "Ir3": {"Vzz_1e21_V_per_m2": 6.83, "asymmetry": 0.22, "Vzz_axis": "towards a neighbouring O", "isotope": "191Ir", "quadrupole_coupling_size_MHz": 135, "highest_NQR_line_MHz": 67.9}, "Ir4": {"Vzz_1e21_V_per_m2": 10.3, "asymmetry": 0.52, "Vzz_axis": "towards a neighbouring O", "isotope": "191Ir", "quadrupole_coupling_size_MHz": 204, "highest_NQR_line_MHz": 106}, "Ir5": {"Vzz_1e21_V_per_m2": 15.2, "asymmetry": 0.4, "Vzz_axis": "towards a neighbouring O", "isotope": "191Ir", "quadrupole_coupling_size_MHz": 300, "highest_NQR_line_MHz": 154}, "Ir6": {"Vzz_1e21_V_per_m2": 3.69, "asymmetry": 0.59, "Vzz_axis": "at 41° to its shortest bond (to O)", "isotope": "191Ir", "quadrupole_coupling_size_MHz": 72.8, "highest_NQR_line_MHz": 38.5}, "O1": {"Vzz_1e21_V_per_m2": 6.29, "asymmetry": 0.38, "isotope": "17O", "quadrupole_coupling_size_MHz": 3.9, "highest_NQR_line_MHz": 1.14}, "O2": {"Vzz_1e21_V_per_m2": 8.24, "asymmetry": 0.28, "isotope": "17O", "quadrupole_coupling_size_MHz": 5.1, "highest_NQR_line_MHz": 1.51}, "O3": {"Vzz_1e21_V_per_m2": 7.7, "asymmetry": 0.42, "isotope": "17O", "quadrupole_coupling_size_MHz": 4.77, "highest_NQR_line_MHz": 1.38}, "O4": {"Vzz_1e21_V_per_m2": 6.64, "asymmetry": 0.2, "isotope": "17O", "quadrupole_coupling_size_MHz": 4.11, "highest_NQR_line_MHz": 1.22}, "O5": {"Vzz_1e21_V_per_m2": 7.03, "asymmetry": 0.25, "isotope": "17O", "quadrupole_coupling_size_MHz": 4.35, "highest_NQR_line_MHz": 1.29}, "O6": {"Vzz_1e21_V_per_m2": 6.57, "asymmetry": 0.1, "isotope": "17O", "quadrupole_coupling_size_MHz": 4.07, "highest_NQR_line_MHz": 1.22}, "O7": {"Vzz_1e21_V_per_m2": 8.14, "asymmetry": 0.2, "isotope": "17O", "quadrupole_coupling_size_MHz": 5.04, "highest_NQR_line_MHz": 1.5}, "O8": {"Vzz_1e21_V_per_m2": 6.23, "asymmetry": 0.11, "isotope": "17O", "quadrupole_coupling_size_MHz": 3.86, "highest_NQR_line_MHz": 1.15}, "O9": {"Vzz_1e21_V_per_m2": 6.69, "asymmetry": 0.39, "isotope": "17O", "quadrupole_coupling_size_MHz": 4.14, "highest_NQR_line_MHz": 1.21}, "O10": {"Vzz_1e21_V_per_m2": 6.49, "asymmetry": 0.15, "isotope": "17O", "quadrupole_coupling_size_MHz": 4.02, "highest_NQR_line_MHz": 1.2}, "O11": {"Vzz_1e21_V_per_m2": 6.66, "asymmetry": 0.02, "isotope": "17O", "quadrupole_coupling_size_MHz": 4.13, "highest_NQR_line_MHz": 1.24}, "O12": {"Vzz_1e21_V_per_m2": 7.76, "asymmetry": 0.3, "isotope": "17O", "quadrupole_coupling_size_MHz": 4.8, "highest_NQR_line_MHz": 1.42}, "O13": {"Vzz_1e21_V_per_m2": 6.86, "asymmetry": 0.1, "isotope": "17O", "quadrupole_coupling_size_MHz": 4.25, "highest_NQR_line_MHz": 1.27}, "O14": {"Vzz_1e21_V_per_m2": 6.77, "asymmetry": 0.33, "isotope": "17O", "quadrupole_coupling_size_MHz": 4.19, "highest_NQR_line_MHz": 1.23}, "O15": {"Vzz_1e21_V_per_m2": 6.83, "asymmetry": 0.1, "isotope": "17O", "quadrupole_coupling_size_MHz": 4.23, "highest_NQR_line_MHz": 1.27}, "O16": {"Vzz_1e21_V_per_m2": 6.86, "asymmetry": 0.28, "isotope": "17O", "quadrupole_coupling_size_MHz": 4.25, "highest_NQR_line_MHz": 1.25}, "O17": {"Vzz_1e21_V_per_m2": 7.92, "asymmetry": 0.08, "isotope": "17O", "quadrupole_coupling_size_MHz": 4.9, "highest_NQR_line_MHz": 1.47}, "O18": {"Vzz_1e21_V_per_m2": 6.81, "asymmetry": 0.27, "isotope": "17O", "quadrupole_coupling_size_MHz": 4.22, "highest_NQR_line_MHz": 1.25}, "O19": {"Vzz_1e21_V_per_m2": 7.22, "asymmetry": 0.18, "isotope": "17O", "quadrupole_coupling_size_MHz": 4.47, "highest_NQR_line_MHz": 1.33}, "O20": {"Vzz_1e21_V_per_m2": 8.11, "asymmetry": 0.13, "isotope": "17O", "quadrupole_coupling_size_MHz": 5.02, "highest_NQR_line_MHz": 1.5}, "O21": {"Vzz_1e21_V_per_m2": 7.19, "asymmetry": 0.29, "isotope": "17O", "quadrupole_coupling_size_MHz": 4.45, "highest_NQR_line_MHz": 1.31}, "O22": {"Vzz_1e21_V_per_m2": 6.13, "asymmetry": 0.26, "isotope": "17O", "quadrupole_coupling_size_MHz": 3.79, "highest_NQR_line_MHz": 1.12}, "O23": {"Vzz_1e21_V_per_m2": 8.4, "asymmetry": 0.07, "isotope": "17O", "quadrupole_coupling_size_MHz": 5.2, "highest_NQR_line_MHz": 1.56}, "O24": {"Vzz_1e21_V_per_m2": 7.77, "asymmetry": 0.17, "isotope": "17O", "quadrupole_coupling_size_MHz": 4.81, "highest_NQR_line_MHz": 1.43}, "O25": {"Vzz_1e21_V_per_m2": 6.97, "asymmetry": 0.08, "isotope": "17O", "quadrupole_coupling_size_MHz": 4.32, "highest_NQR_line_MHz": 1.29}, "O26": {"Vzz_1e21_V_per_m2": 8.18, "asymmetry": 0.11, "isotope": "17O", "quadrupole_coupling_size_MHz": 5.06, "highest_NQR_line_MHz": 1.52}, "O27": {"Vzz_1e21_V_per_m2": 6.66, "asymmetry": 0.34, "isotope": "17O", "quadrupole_coupling_size_MHz": 4.12, "highest_NQR_line_MHz": 1.21}, "O28": {"Vzz_1e21_V_per_m2": 6.1, "asymmetry": 0.36, "isotope": "17O", "quadrupole_coupling_size_MHz": 3.78, "highest_NQR_line_MHz": 1.1}, "O29": {"Vzz_1e21_V_per_m2": 5.8, "asymmetry": 0.3, "isotope": "17O", "quadrupole_coupling_size_MHz": 3.59, "highest_NQR_line_MHz": 1.06}, "O30": {"Vzz_1e21_V_per_m2": 7.93, "asymmetry": 0.05, "isotope": "17O", "quadrupole_coupling_size_MHz": 4.91, "highest_NQR_line_MHz": 1.47}, "O31": {"Vzz_1e21_V_per_m2": 7.36, "asymmetry": 0.18, "isotope": "17O", "quadrupole_coupling_size_MHz": 4.56, "highest_NQR_line_MHz": 1.36}, "O32": {"Vzz_1e21_V_per_m2": 7.1, "asymmetry": 0.29, "isotope": "17O", "quadrupole_coupling_size_MHz": 4.39, "highest_NQR_line_MHz": 1.3}, "O33": {"Vzz_1e21_V_per_m2": 6.17, "asymmetry": 0.32, "isotope": "17O", "quadrupole_coupling_size_MHz": 3.82, "highest_NQR_line_MHz": 1.12}, "O34": {"Vzz_1e21_V_per_m2": 6.31, "asymmetry": 0.49, "isotope": "17O", "quadrupole_coupling_size_MHz": 3.91, "highest_NQR_line_MHz": 1.12}, "O35": {"Vzz_1e21_V_per_m2": 6.4, "asymmetry": 0.06, "isotope": "17O", "quadrupole_coupling_size_MHz": 3.96, "highest_NQR_line_MHz": 1.19}, "O36": {"Vzz_1e21_V_per_m2": 7.06, "asymmetry": 0.21, "isotope": "17O", "quadrupole_coupling_size_MHz": 4.37, "highest_NQR_line_MHz": 1.3}}}, "ground_state": {"method": "r²SCAN", "program": "dft", "energy_above_hull_meV_per_atom": 0, "magnetic_order": "antiferromagnetic"}, "notes_on_the_results": {"notes": ["By Löwdin's projections in the DFT code, Ir3's d orbitals hold 6.52 electrons, and dxy + dx²−y² − (dxz + dyz)/2 − dz² is −0.02, with z along the axis of Vzz; Ir4's d orbitals hold 6.52 electrons, and dxy + dx²−y² − (dxz + dyz)/2 − dz² is −0.01, with z along the axis of Vzz; Ir5's d orbitals hold 6.55 electrons, and dxy + dx²−y² − (dxz + dyz)/2 − dz² is −0.01, with z along the axis of Vzz. These counts move charge from anions to cations, so they compare only between sites with like neighbours, and to about 0.03 electron. A positive imbalance makes Vzz more positive, but uneven p orbitals, which aren't counted, often outweigh it.", "The gradient at Ir1, Ir2, Ir3, Ir4, Ir5 and Ir6 is less sure than the known error says.", "Where the asymmetry is near 1, Vzz's sign and axis say little.", "The remaining notes are on the crystal's structure and ground state.", "The ground state's band edges weren't searched for again with spin–orbit coupling, so its gap with that may be too wide.", "Without a U, the gap in r²SCAN of a compound with moments on an open d shell can be several times too narrow."]}, "run_times": {"this_property": ["r²SCAN single point with electric field gradients (120 atoms, 32 k-points, spin-polarised): 12 min on 60 vCPUs (Intel Xeon).", "r²SCAN single point (120 atoms, 32 k-points, spin-polarised): 20 min on 32 vCPUs (AMD EPYC).", "Together these used 22 vCPU-hours."]}}